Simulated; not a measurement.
{"formula": "NbTe2", "space_group": "C2/m", "property": "phonon spectrum", "method": {"name": "harmonic phonons by finite displacements in r²SCAN+rVV10", "program": "The DFT code for the forces and phonopy 4.13 for the interpolation, with our own scripts for the force constants and sums", "known_error": "In our tests on crystals that r²SCAN makes metals without moments, the entropy at 298 K was typically 2% from the measured one and at worst 13% too low (13 crystals), the highest optical frequency at Γ, without any longitudinal shift, typically 4% and at worst 14% (14), and the zone's boundary wasn't tested."}, "notes": ["The force constants are from frozen waves at 14 distinct wavevectors, on a superlattice that is at least 14 Å across.", "The k-mesh stands for a supercell 44 Å across, and not the 48 or more that we aim at in a metal, to keep within our limits on one calculation's memory and time. The softest waves were calculated again with more k-points.", "The electrons are smeared by 0.15 eV, which weakens any anomaly that comes from the Fermi surface.", "The sums over the modes are given whether or not the crystal survives to each temperature, and leave out anharmonicity, thermal expansion and the electrons' part.", "The k-points can move a metal's low modes far: in our tests a denser mesh raised one by half in one metal, and made a large imaginary one real in another.", "An instability that the Fermi surface causes between the calculated wavevectors could be missed, as could a weak one to a uniform strain.", "The Debye temperature is that of a Debye spectrum with the same mean frequency, and can lie far from the usual one, which rests on the sound waves.", "The dispersion's lines are in the reciprocal axes of the conventional cell, and run from Γ up to the wave that doubles the primitive cell. A point with * is interpolated, which is least sure for the lowest branches, and can make a real mode imaginary.", "Wavevectors q are in the reciprocal axes of the conventional cell.", "The values leave out spin–orbit coupling."], "structure": {"cell": {"a": 14.75, "b": 3.677, "c": 9.444, "beta": 110.59}, "sites": [["Nb", "2a", 0, 0, 0], ["Nb", "4i", 0.362, 0, 0.7106], ["Te", "4i", 0.004, 0, 0.3067], ["Te", "4i", 0.2956, 0, 0.381], ["Te", "4i", 0.3516, 0, 0.9874]], "relaxed_in": "r²SCAN+rVV10", "starting_structure": "a measured one from the Crystallography Open Database"}, "values": {"has_imaginary_modes": false, "highest_frequency_cm-1": 275, "optical_frequencies_at_gamma_cm-1": [56, 65, 70, 72, 78, 89, 104, 106, 110, 111, 116, 131, 142, 150, 155, 159, 168, 175, 178, 213, 220, 224, 256, 269], "frequencies_at_zone_boundary_cm-1": {"q = (1, 0, 1/2)": [23, 28, 42, 64, 76, 80, 82, 86, 96, 103, 104, 105, 107, 109, 129, 140, 141, 151, 152, 168, 174, 174, 214, 220, 225, 257, 275], "q = (0, 0, 1/2)": [26, 30, 38, 39, 60, 66, 78, 87, 101, 104, 105, 106, 110, 120, 125, 134, 146, 154, 165, 171, 175, 178, 213, 217, 226, 260, 267], "q = (1, 0, 0)": [36, 41, 45, 52, 58, 65, 92, 93, 98, 101, 104, 104, 107, 120, 122, 133, 137, 150, 160, 169, 173, 176, 213, 218, 227, 262, 272], "q = (1/2, 1/2, 0)": [76, 77, 81, 86, 93, 95, 99, 104, 111, 114, 115, 116, 132, 135, 143, 148, 150, 158, 166, 178, 199, 201, 203, 215, 226, 251, 259], "q = (1/2, 1/2, 1/2)": [77, 85, 87, 89, 93, 93, 105, 106, 106, 109, 115, 116, 132, 136, 139, 147, 150, 156, 166, 178, 198, 201, 204, 213, 225, 251, 259]}, "dispersion_cm-1": {"(ζ, 0, 0)": {"ζ = 0": [0, 0, 0, 56, 65, 70, 72, 78, 89, 104, 106, 110, 111, 116, 131, 142, 150, 155, 159, 168, 175, 178, 213, 220, 224, 256, 269], "ζ = 1/2": [22, 28, 35, 49, 60, 73, 82, 85, 93, 104, 105, 107, 109, 117, 128, 138, 144, 152, 160, 169, 174, 177, 213, 219, 225, 259, 270], "ζ = 1": [36, 41, 45, 52, 58, 65, 92, 93, 98, 101, 104, 104, 107, 120, 122, 133, 137, 150, 160, 169, 173, 176, 213, 218, 227, 262, 272]}, "(0, ζ, 0)": {"ζ = 0": [0, 0, 0, 56, 65, 70, 72, 78, 89, 104, 106, 110, 111, 116, 131, 142, 150, 155, 159, 168, 175, 178, 213, 220, 224, 256, 269], "ζ = 1/2": [76, 78, 80, 89, 90, 95, 100, 103, 110, 112, 113, 119, 132, 138, 142, 147, 150, 157, 166, 178, 198, 202, 203, 214, 226, 251, 259], "ζ = 1": [36, 41, 45, 52, 58, 65, 92, 93, 98, 101, 104, 104, 107, 120, 122, 133, 137, 150, 160, 169, 173, 176, 213, 218, 227, 262, 272]}, "(0, 0, ζ)": {"ζ = 0": [0, 0, 0, 56, 65, 70, 72, 78, 89, 104, 106, 110, 111, 116, 131, 142, 150, 155, 159, 168, 175, 178, 213, 220, 224, 256, 269], "ζ = 1/4*": [14, 19, 36, 44, 56, 71, 78, 82, 95, 104, 106, 107, 111, 117, 128, 138, 148, 155, 162, 170, 175, 178, 213, 218, 225, 258, 268], "ζ = 1/2": [26, 30, 38, 39, 60, 66, 78, 87, 101, 104, 105, 106, 110, 120, 125, 134, 146, 154, 165, 171, 175, 178, 213, 217, 226, 260, 267]}}, "density_of_states": {"bin_width_cm-1": 20, "percent_of_modes": [0, 3, 5, 8, 14, 15, 12, 10, 8, 4, 10, 3, 5, 2]}, "mean_frequency_cm-1": 137, "mean_frequency_by_element_cm-1": {"Nb": 168, "Te": 121}, "debye_temperature_of_the_mean_frequency_K": 263, "widest_gap_cm-1": 23, "branch_groups": [{"branches": 25, "range_cm-1": [0, 227], "kinetic_energy_percent": {"Te": 70, "Nb": 30}}, {"branches": 2, "range_cm-1": [250, 275], "kinetic_energy_percent": {"Nb": 70, "Te": 30}}], "zero_point_energy_meV_per_atom": 25.5, "vibrational_free_energy_meV_per_atom": {"50 K": 25, "100 K": 19, "200 K": -4, "298 K": -39, "600 K": -190, "1000 K": -449}, "vibrational_entropy_J_per_K_mol_atoms": {"50 K": 5.3, "100 K": 14.9, "200 K": 29.3, "298 K": 38.6, "600 K": 55.7, "1000 K": 68.3}, "isochoric_heat_capacity_J_per_K_mol_atoms": {"50 K": 9.6, "100 K": 18.0, "200 K": 22.7, "298 K": 23.9, "600 K": 24.7, "1000 K": 24.8}, "isochoric_specific_heat_at_298_K_J_per_g_K": 0.206, "mean_on_site_force_constant_N_per_m": {"Nb": 180, "Te": 129}, "rms_displacement_along_one_axis_at_298_K_Å": {"Nb": 0.093, "Te": 0.093}, "rms_displacement_along_one_axis_at_0_K_Å": {"Nb": 0.038, "Te": 0.037}, "rms_displacement_by_axis_at_298_K_Å": {"Nb": {"a": 0.091, "b": 0.102, "c": 0.088}, "Te": {"a": 0.095, "b": 0.09, "c": 0.095}}}, "measured": ["Measured: highest zone-centre phonon 254.1 cm⁻¹ (monoclinic distorted 1T, Raman spectroscopy)."], "ground_state": {"method": "r²SCAN+rVV10", "program": "dft", "energy_above_hull_meV_per_atom": 0, "magnetic_order": "none"}, "notes_on_the_results": {"notes": ["The zone's boundary is listed only where a wave doubles the cell. The softest mode there has 73% of its kinetic energy on Te and 27% on Nb."]}, "run_times": {"this_property": ["r²SCAN+rVV10 single point, 56 runs: from 35 s (9 atoms, 288 k-points) to 5.8 min (18 atoms, 144 k-points) on 4 vCPUs, summing to 2.2 h.", "r²SCAN+rVV10 single point, 42 runs: from 3 s (9 atoms, 288 k-points) to 6 s (18 atoms, 384 k-points) on one H100 GPU, summing to 3.4 min.", "r²SCAN+rVV10 single point, 82 runs: from 26 s (9 atoms, 288 k-points) to 3.1 min (36 atoms, 72 k-points) on 16 vCPUs, summing to 2.0 h.", "phonopy, phonon spectrum and thermal properties from given force constants (9 atoms): 2 s on 4 vCPUs (Intel Xeon).", "phonopy, phonon density of states from given force constants (9 atoms): 2 s on 4 vCPUs (Intel Xeon).", "phonopy, phonon dispersion from given force constants (9 atoms): 1 s on 4 vCPUs (Intel Xeon).", "Together these used 41 vCPU-hours and 3.4 min of an H100."]}}